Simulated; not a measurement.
{"material": "Ti₂AlN on diamond(001)", "family": "contacts to diamond", "design": {"semiconductor": "diamond", "face": "(001)", "contact": "Ti2AlN", "termination": null}, "name": "Ti₂AlN on diamond(001)", "semiconductor": "diamond", "semiconductor_face": "(001)", "contact": "Ti2AlN", "contact_structure": "MAX phase", "contact_space_group": "P6_3/mmc", "spin": "none, so any magnetic order is left out", "terminating_element": null, "segregated_element": null, "method": "Periodic cells of alternating semiconductor and contact, each with two interfaces and its own orientation of the contact, which takes the strain. The learned potential PET-MAD chose each cell's endings and arrangement. Our DFT code then relaxed all but the semiconductor's middle in r²SCAN (PAW, 480 eV). A barrier joins r²SCAN's Fermi level to the bulk's HSE06 band edges through the electrostatic potential in that middle, with spin–orbit coupling in the valence edge. It and the interface energy are means of the cell's two interfaces. The interface energy is against the bulk semiconductor and the strained contact, whose strain energy is the learned potential's, at the chemical potentials given, which are in the middle of any range that is left free, and against the pure element for any added atoms. That with no reservoir has each cell at the potentials that favour it least, of those that the two crystals allow. A relaxation has settled once its forces are under 0.12 eV/Å and the next step promises under 0.03 eV, or once they are under 0.35 eV/Å and two steps have gained under 0.03 eV.", "check_against_measurements": {"summary": "This method failed its comparison with measurements on such contacts. Against published hole barriers of 38 contacts on bare or terminated diamond, it was 0.62 eV off (root mean square), and 0.31 eV too high on average. The difference between two contacts or terminations was 0.66 eV off, which ties with the 0.67 eV of predicting none. Compounds and interface energies are unchecked. That comparison came before terminated faces were made to keep their order, and a rerun of most of those cases was no better. The calculated gap is 5.30 eV, against a measured 5.47 (as quoted by Baumann and Nemanich, Journal of Applied Physics 83, 2072, 1998). So these values are this method's, and aren't known to be a real contact's.", "properties": {}}, "notes": ["every interface is clean and at 0 K; the search lets the outer 3 to 4 Å of each crystal mix, which for a reactive metal can take up most or all of the contact, as that may be only 11 Å thick", "the search is short and can miss the lowest arrangement, and the barriers have no image lowering or band bending", "the k-mesh is shifted to leave out the zone's centre, so states at a band's very edge aren't sampled; a negative barrier means that the Fermi level lies in the band, and its size is rough", "VASP supplied the band edges' small steps from the k-mesh to the true extrema, and the spin–orbit shift"], "electron_barrier_eV": 3.84, "hole_barrier_eV": 1.46, "hse06_band_gap_eV": 5.3, "interface_energy_J_per_m2": 1.36, "interface_energy_with_no_reservoir_J_per_m2": 3.23, "values_are": "means over the cells", "cells_without_a_result": 0, "barrier_standard_error_eV": 0.1, "barrier_standard_error_is": "from the 0.14 eV by which such a contact's cells usually scatter", "chemical_potentials_against_the_elements_eV": {"C": 0.0, "Ti": -0.86, "Al": -1.73, "N": -1.73}, "cells": [{"contact_face": "(0001)", "contact_strains_percent": [1.5, -2.4], "area_angstrom2": 38.0, "formula": "C120Al10N15Ti30", "electron_barrier_eV": 3.85, "hole_barrier_eV": 1.45, "interface_energy_J_per_m2": 1.32, "k_mesh": [6, 4, 1], "largest_force_eV_per_angstrom": 0.269, "relaxation_settled": true, "thickest_mixed_layer_angstrom": 0.0, "contact_atoms": 55, "contact_atoms_over_3.6_angstrom_from_the_semiconductors": 35, "structure_from_the_learned_potential": {"lattice_angstrom": [[-5.035, 0.0, 0.0], [-2.518, -7.553, 0.0], [-1.0, -1.761, 36.063]], "species": ["Ti", "Ti", "Ti", "Ti", "Ti", "N", "N", "N", "N", "N", "Ti", "Ti", "Ti", "Ti", "Ti", "C", "C", "C", "C", "C", "C", "C", "C", "C", "C", "C", "C", "C", "C", "C", "C", "C", "C", "C", "C", "C", "C", "C", "C", "C", "C", "C", "C", "C", "C", "C", "C", "C", "C", "C", "C", "C", "C", "C", "C", "C", "C", "C", "C", "C", "C", "C", "C", "C", "C", "C", "C", "C", "C", "C", "C", "C", "C", "C", "C", "C", "C", "C", "C", "C", "C", "C", "C", "C", "C", "C", "C", "C", "C", "C", "C", "C", "C", "C", "C", "C", "C", "C", "C", "C", "C", "C", "C", "C", "C", "C", "C", "C", "C", "C", "C", "C", "C", "C", "C", "C", "C", "C", "C", "C", "C", "C", "C", "C", "C", "C", "C", "C", "C", "C", "C", "C", "C", "C", "C", "Ti", "Ti", "Ti", "Ti", "Ti", "N", "N", "N", "N", "N", "Ti", "Ti", "Ti", "Ti", "Ti", "Al", "Al", "Al", "Al", "Al", "Ti", "Ti", "Ti", "Ti", "Ti", "N", "N", "N", "N", "N", "Ti", "Ti", "Ti", "Ti", "Ti", "Al", "Al", "Al", "Al", "Al"], "cartesian_positions_angstrom": [[-4.125, -2.025, -11.972], [-1.607, -0.49, -11.971], [-6.612, -6.542, -11.941], [-1.576, -3.527, -11.941], [-4.114, -5.035, -11.933], [-5.783, -5.034, -10.82], [-3.263, -0.513, -10.818], [-0.746, -1.999, -10.817], [-3.31, -3.526, -10.781], [-3.309, -6.541, -10.779], [-2.452, -2.048, -9.706], [-4.968, -0.464, -9.702], [-2.479, -5.031, -9.612], [-5.033, -3.515, -9.437], [-5.034, -6.544, -9.436], [-3.838, -5.036, -8.085], [-6.223, -5.032, -8.06], [-3.798, -2.064, -7.948], [-1.277, -0.445, -7.945], [-3.77, -0.416, -7.915], [-1.253, -2.093, -7.916], [-2.512, -5.033, -7.227], [-5.025, -5.03, -7.186], [-2.524, -2.421, -7.111], [-2.518, -0.091, -7.108], [-5.039, -0.082, -7.112], [-5.036, -2.413, -7.111], [-2.521, -3.748, -6.301], [-2.523, -6.315, -6.298], [-5.025, -6.319, -6.262], [-5.034, -3.736, -6.272], [-2.524, -1.259, -6.118], [-5.037, -1.245, -6.123], [-6.295, -6.297, -5.38], [-1.256, -3.765, -5.38], [-3.772, -6.3, -5.369], [-3.78, -3.763, -5.381], [-1.26, -1.255, -5.281], [-3.782, -1.252, -5.273], [-6.298, -5.031, -4.476], [-3.774, -5.028, -4.474], [-1.263, -2.52, -4.438], [-6.296, -7.537, -4.436], [-3.775, -2.523, -4.436], [-3.773, -7.546, -4.434], [-5.036, -5.036, -3.561], [-5.036, -2.518, -3.561], [-2.518, -5.036, -3.561], [-2.518, -2.518, -3.561], [-2.518, 0.0, -3.561], [0.0, 0.0, -3.561], [-5.036, -3.777, -2.67], [-5.036, -1.259, -2.67], [-2.518, -3.777, -2.67], [-2.518, -1.259, -2.67], [-5.036, -6.294, -2.67], [-2.518, -6.294, -2.67], [-3.777, -6.294, -1.78], [-3.777, -3.777, -1.78], [-6.294, -6.294, -1.78], [-6.294, -3.777, -1.78], [-1.259, -1.259, -1.78], [-3.777, -1.259, -1.78], [-3.777, -5.036, -0.89], [-3.777, -2.518, -0.89], [-6.294, -5.036, -0.89], [-1.259, -2.518, -0.89], [-1.259, 0.0, -0.89], [-3.777, 0.0, -0.89], [-2.518, -7.553, 0.0], [-2.518, -5.036, 0.0], [-5.036, -7.553, 0.0], [-5.036, -5.036, 0.0], [-5.036, -2.518, 0.0], [-2.518, -2.518, 0.0], [-2.518, -6.294, 0.89], [-2.518, -3.777, 0.89], [-5.036, -6.294, 0.89], [-5.036, -3.777, 0.89], [-5.036, -1.259, 0.89], [-2.518, -1.259, 0.89], [-3.777, -1.259, 1.78], [-6.294, -6.294, 1.78], [-1.259, -1.259, 1.78], [-3.777, -6.294, 1.78], [-3.777, -3.777, 1.78], [-1.259, -3.777, 1.78], [-6.294, -7.553, 2.67], [-6.294, -5.036, 2.67], [-3.777, -7.553, 2.67], [-3.777, -5.036, 2.67], [-3.777, -2.518, 2.67], [-1.259, -2.518, 2.67], [-2.518, -2.518, 3.561], [-5.036, -7.553, 3.561], [-5.036, -2.518, 3.561], [-2.518, -7.553, 3.561], [-2.518, -5.036, 3.561], [-5.036, -5.036, 3.561], [-5.036, -1.272, 4.437], [-2.524, -1.273, 4.441], [-2.52, -6.281, 4.436], [-5.041, -6.282, 4.438], [-2.527, -3.776, 4.471], [-5.032, -3.776, 4.471], [-3.785, -1.255, 5.32], [-1.259, -1.285, 5.317], [-3.781, -6.287, 5.315], [-6.297, -6.273, 5.317], [-1.259, -3.786, 5.364], [-3.782, -3.778, 5.381], [-1.258, -0.009, 6.146], [-6.288, -7.54, 6.16], [-3.774, -5.051, 6.266], [-6.292, -5.044, 6.276], [-1.254, -2.523, 6.268], [-3.772, -2.497, 6.261], [-2.507, 0.008, 7.0], [-0.001, -0.012, 6.994], [-2.523, -5.069, 7.156], [-2.518, -2.488, 7.148], [-5.026, -2.492, 7.184], [-5.026, -5.053, 7.189], [-2.514, -6.397, 7.984], [-2.514, -1.166, 7.984], [-5.028, -6.38, 7.99], [-5.029, -1.17, 7.991], [-2.524, -3.775, 8.07], [-5.035, -3.77, 8.116], [-6.296, -6.72, 8.79], [-1.262, -0.832, 8.789], [-3.754, -6.741, 8.826], [-3.754, -0.813, 8.824], [-1.325, -3.781, 8.945], [-3.71, -3.779, 8.973], [-2.521, -2.259, 10.323], [-2.52, -5.288, 10.324], [-5.074, -3.774, 10.496], [-5.105, -6.76, 10.583], [-5.106, -0.789, 10.584], [-4.245, -5.285, 11.664], [-4.244, -2.264, 11.664], [-1.774, -0.741, 11.7], [-6.808, -6.809, 11.7], [-1.771, -3.775, 11.704], [-3.441, -3.775, 12.815], [-0.941, -2.267, 12.825], [-5.977, -5.283, 12.826], [-3.43, -6.786, 12.854], [-3.431, -0.764, 12.854], [-5.134, -0.759, 15.077], [-5.133, -6.79, 15.077], [-2.61, -5.277, 15.071], [-5.132, -3.774, 15.071], [-2.61, -2.272, 15.071], [-3.443, -0.758, 17.306], [-3.443, -6.799, 17.306], [-5.961, -5.288, 17.309], [-3.444, -3.778, 17.31], [-0.926, -2.269, 17.31], [-4.278, -2.266, 18.474], [-1.76, -0.755, 18.472], [-6.795, -6.798, 18.472], [-4.278, -5.287, 18.473], [-1.761, -3.776, 18.475], [-5.11, -0.754, 19.639], [-5.11, -6.797, 19.638], [-2.592, -5.288, 19.64], [-5.11, -3.776, 19.643], [-2.592, -2.265, 19.642], [-3.424, -0.744, 21.874], [-3.421, -6.795, 21.874], [-5.941, -5.292, 21.875], [-3.419, -3.778, 21.869], [-0.901, -2.257, 21.869]]}, "structure_relaxed_in_r2scan": {"lattice_angstrom": [[-5.035, 0.0, 0.0], [-2.518, -7.553, 0.0], [-1.203, -1.764, 36.135]], "species": ["Ti", "Ti", "Ti", "Ti", "Ti", "N", "N", "N", "N", "N", "Ti", "Ti", "Ti", "Ti", "Ti", "C", "C", "C", "C", "C", "C", "C", "C", "C", "C", "C", "C", "C", "C", "C", "C", "C", "C", "C", "C", "C", "C", "C", "C", "C", "C", "C", "C", "C", "C", "C", "C", "C", "C", "C", "C", "C", "C", "C", "C", "C", "C", "C", "C", "C", "C", "C", "C", "C", "C", "C", "C", "C", "C", "C", "C", "C", "C", "C", "C", "C", "C", "C", "C", "C", "C", "C", "C", "C", "C", "C", "C", "C", "C", "C", "C", "C", "C", "C", "C", "C", "C", "C", "C", "C", "C", "C", "C", "C", "C", "C", "C", "C", "C", "C", "C", "C", "C", "C", "C", "C", "C", "C", "C", "C", "C", "C", "C", "C", "C", "C", "C", "C", "C", "C", "C", "C", "C", "C", "C", "Ti", "Ti", "Ti", "Ti", "Ti", "N", "N", "N", "N", "N", "Ti", "Ti", "Ti", "Ti", "Ti", "Al", "Al", "Al", "Al", "Al", "Ti", "Ti", "Ti", "Ti", "Ti", "N", "N", "N", "N", "N", "Ti", "Ti", "Ti", "Ti", "Ti", "Al", "Al", "Al", "Al", "Al"], "cartesian_positions_angstrom": [[-4.016, -2.017, -11.986], [-1.496, -0.494, -11.99], [-6.515, -6.543, -11.956], [-1.484, -3.526, -11.952], [-4.007, -5.038, -11.954], [-5.687, -5.036, -10.798], [-3.172, -0.506, -10.824], [-0.653, -2.014, -10.826], [-3.214, -3.522, -10.771], [-3.214, -6.554, -10.774], [-2.339, -2.022, -9.699], [-4.858, -0.501, -9.698], [-2.396, -5.04, -9.642], [-4.912, -3.542, -9.493], [-4.915, -6.533, -9.495], [-3.82, -5.037, -8.107], [-6.24, -5.036, -8.057], [-3.798, -2.07, -7.958], [-1.28, -0.448, -7.958], [-3.771, -0.401, -7.902], [-1.254, -2.122, -7.901], [-2.515, -5.036, -7.237], [-5.026, -5.034, -7.187], [-2.523, -2.425, -7.105], [-2.517, -0.097, -7.096], [-5.038, -0.099, -7.106], [-5.036, -2.427, -7.098], [-2.523, -3.755, -6.301], [-2.525, -6.321, -6.307], [-5.029, -6.322, -6.273], [-5.032, -3.751, -6.268], [-2.519, -1.263, -6.119], [-5.04, -1.262, -6.122], [-6.297, -6.307, -5.385], [-1.261, -3.776, -5.375], [-3.776, -6.302, -5.377], [-3.776, -3.771, -5.374], [-1.26, -1.261, -5.274], [-3.78, -1.258, -5.279], [-6.297, -5.045, -4.476], [-3.774, -5.038, -4.473], [-1.26, -2.529, -4.439], [-6.295, -7.546, -4.439], [-3.775, -2.524, -4.438], [-3.775, -7.545, -4.438], [-5.036, -5.036, -3.561], [-5.036, -2.518, -3.561], [-2.518, -5.036, -3.561], [-2.518, -2.518, -3.561], [-2.518, 0.0, -3.561], [0.0, 0.0, -3.561], [-5.036, -3.777, -2.67], [-5.036, -1.259, -2.67], [-2.518, -3.777, -2.67], [-2.518, -1.259, -2.67], [-5.036, -6.294, -2.67], [-2.518, -6.294, -2.67], [-3.777, -6.294, -1.78], [-3.777, -3.777, -1.78], [-6.294, -6.294, -1.78], [-6.294, -3.777, -1.78], [-1.259, -1.259, -1.78], [-3.777, -1.259, -1.78], [-3.777, -5.036, -0.89], [-3.777, -2.518, -0.89], [-6.294, -5.036, -0.89], [-1.259, -2.518, -0.89], [-1.259, 0.0, -0.89], [-3.777, 0.0, -0.89], [-2.518, -7.553, 0.0], [-2.518, -5.036, 0.0], [-5.036, -7.553, 0.0], [-5.036, -5.036, 0.0], [-5.036, -2.518, 0.0], [-2.518, -2.518, 0.0], [-2.518, -6.294, 0.89], [-2.518, -3.777, 0.89], [-5.036, -6.294, 0.89], [-5.036, -3.777, 0.89], [-5.036, -1.259, 0.89], [-2.518, -1.259, 0.89], [-3.777, -1.259, 1.78], [-6.294, -6.294, 1.78], [-1.259, -1.259, 1.78], [-3.777, -6.294, 1.78], [-3.777, -3.777, 1.78], [-1.259, -3.777, 1.78], [-6.294, -7.553, 2.67], [-6.294, -5.036, 2.67], [-3.777, -7.553, 2.67], [-3.777, -5.036, 2.67], [-3.777, -2.518, 2.67], [-1.259, -2.518, 2.67], [-2.518, -2.518, 3.561], [-5.036, -7.553, 3.561], [-5.036, -2.518, 3.561], [-2.518, -7.553, 3.561], [-2.518, -5.036, 3.561], [-5.036, -5.036, 3.561], [-5.037, -1.271, 4.441], [-2.522, -1.272, 4.443], [-2.518, -6.28, 4.441], [-5.036, -6.283, 4.442], [-2.52, -3.777, 4.472], [-5.038, -3.776, 4.47], [-3.782, -1.274, 5.326], [-1.26, -1.269, 5.325], [-3.777, -6.278, 5.323], [-6.294, -6.276, 5.325], [-1.258, -3.772, 5.377], [-3.781, -3.78, 5.374], [-1.263, 0.003, 6.16], [-6.294, -7.55, 6.156], [-3.776, -5.042, 6.273], [-6.295, -5.038, 6.276], [-1.254, -2.506, 6.276], [-3.778, -2.515, 6.271], [-2.52, 0.002, 7.009], [0.0, -0.004, 7.002], [-2.523, -5.064, 7.168], [-2.522, -2.489, 7.162], [-5.028, -2.492, 7.199], [-5.03, -5.059, 7.196], [-2.524, -6.392, 7.984], [-2.524, -1.165, 7.986], [-5.036, -6.387, 7.995], [-5.037, -1.162, 7.995], [-2.533, -3.775, 8.08], [-5.044, -3.777, 8.131], [-6.305, -6.696, 8.789], [-1.269, -0.858, 8.79], [-3.762, -6.747, 8.845], [-3.76, -0.812, 8.847], [-1.319, -3.778, 8.95], [-3.738, -3.776, 8.999], [-2.64, -2.282, 10.385], [-2.643, -5.273, 10.382], [-5.16, -3.776, 10.534], [-5.216, -6.794, 10.588], [-5.215, -0.761, 10.588], [-4.34, -5.294, 11.661], [-4.341, -2.261, 11.665], [-1.864, -0.755, 11.714], [-6.901, -6.801, 11.715], [-1.868, -3.779, 11.69], [-3.547, -3.777, 12.845], [-1.038, -2.272, 12.847], [-6.069, -5.289, 12.842], [-3.538, -6.798, 12.876], [-3.54, -0.767, 12.88], [-5.264, -0.766, 15.104], [-5.262, -6.791, 15.104], [-2.738, -5.28, 15.092], [-5.256, -3.78, 15.096], [-2.738, -2.278, 15.096], [-3.54, -0.758, 17.341], [-3.541, -6.799, 17.339], [-6.06, -5.29, 17.343], [-3.543, -3.782, 17.341], [-1.026, -2.271, 17.345], [-4.377, -2.27, 18.513], [-1.86, -0.756, 18.513], [-6.895, -6.801, 18.512], [-4.378, -5.29, 18.513], [-1.86, -3.778, 18.514], [-5.212, -0.755, 19.681], [-5.212, -6.797, 19.684], [-2.695, -5.289, 19.683], [-5.215, -3.78, 19.687], [-2.698, -2.267, 19.685], [-3.5, -0.748, 21.93], [-3.5, -6.8, 21.93], [-6.018, -5.299, 21.934], [-3.493, -3.788, 21.922], [-0.974, -2.26, 21.922]]}}, {"contact_face": "(0001)", "contact_strains_percent": [-2.4, -3.4], "area_angstrom2": 50.7, "formula": "C144Al21N28Ti56", "electron_barrier_eV": 3.82, "hole_barrier_eV": 1.48, "interface_energy_J_per_m2": 1.39, "k_mesh": [6, 4, 1], "largest_force_eV_per_angstrom": 0.151, "relaxation_settled": true, "thickest_mixed_layer_angstrom": 0.0, "contact_atoms": 105, "contact_atoms_over_3.6_angstrom_from_the_semiconductors": 77, "structure_from_the_learned_potential": {"lattice_angstrom": [[-5.035, 0.0, 0.0], [-2.518, -10.071, 0.0], [1.253, 0.717, 41.366]], "species": ["Ti", "Ti", "Ti", "Ti", "Ti", "Ti", "Ti", "N", "N", "N", "N", "N", "N", "N", "Ti", "Ti", "Ti", "Ti", "Ti", "Ti", "Ti", "C", "C", "C", "C", "C", "C", "C", "C", "C", "C", "C", "C", "C", "C", "C", "C", "C", "C", "C", "C", "C", "C", "C", "C", "C", "C", "C", "C", "C", "C", "C", "C", "C", "C", "C", "C", "C", "C", "C", "C", "C", "C", "C", "C", "C", "C", "C", "C", "C", "C", "C", "C", "C", "C", "C", "C", "C", "C", "C", "C", "C", "C", "C", "C", "C", "C", "C", "C", "C", "C", "C", "C", "C", "C", "C", "C", "C", "C", "C", "C", "C", "C", "C", "C", "C", "C", "C", "C", "C", "C", "C", "C", "C", "C", "C", "C", "C", "C", "C", "C", "C", "C", "C", "C", "C", "C", "C", "C", "C", "C", "C", "C", "C", "C", "C", "C", "C", "C", "C", "C", "C", "C", "C", "C", "C", "C", "C", "C", "C", "C", "C", "C", "C", "C", "C", "C", "C", "C", "C", "C", "C", "C", "C", "C", "Ti", "Ti", "Ti", "Ti", "Ti", "Ti", "Ti", "N", "N", "N", "N", "N", "N", "N", "Ti", "Ti", "Ti", "Ti", "Ti", "Ti", "Ti", "Al", "Al", "Al", "Al", "Al", "Al", "Al", "Ti", "Ti", "Ti", "Ti", "Ti", "Ti", "Ti", "N", "N", "N", "N", "N", "N", "N", "Ti", "Ti", "Ti", "Ti", "Ti", "Ti", "Ti", "Al", "Al", "Al", "Al", "Al", "Al", "Al", "Ti", "Ti", "Ti", "Ti", "Ti", "Ti", "Ti", "N", "N", "N", "N", "N", "N", "N", "Ti", "Ti", "Ti", "Ti", "Ti", "Ti", "Ti", "Al", "Al", "Al", "Al", "Al", "Al", "Al"], "cartesian_positions_angstrom": [[-6.682, -9.539, -11.994], [-4.164, -8.083, -11.993], [-6.658, -6.655, -11.979], [-1.623, -0.896, -11.979], [-1.628, -3.776, -11.974], [-4.159, -5.222, -11.973], [-4.159, -2.33, -11.974], [-5.818, -5.22, -10.826], [-0.783, -2.328, -10.826], [-5.813, -8.096, -10.812], [-3.296, -9.523, -10.811], [-3.335, -3.774, -10.804], [-3.339, -0.898, -10.786], [-3.338, -6.651, -10.784], [-4.99, -9.563, -9.674], [-2.47, -8.054, -9.67], [-2.502, -5.201, -9.602], [-2.502, -2.342, -9.602], [-5.056, -3.771, -9.482], [-5.061, -6.646, -9.402], [-5.061, -0.896, -9.4], [-3.835, -5.136, -8.063], [-3.836, -2.42, -8.065], [-1.186, -2.416, -8.048], [-6.22, -5.135, -8.05], [-6.311, -9.608, -7.911], [-3.794, -8.008, -7.914], [-3.766, -9.628, -7.888], [-6.282, -7.987, -7.888], [-2.509, -2.476, -7.232], [-2.504, -5.067, -7.232], [-5.024, -5.062, -7.173], [-5.024, -2.485, -7.174], [-2.517, -7.645, -7.09], [-5.035, -9.975, -7.088], [-2.518, -9.97, -7.084], [-5.033, -7.643, -7.082], [-2.514, -3.772, -6.305], [-2.525, -1.224, -6.285], [-2.52, -6.323, -6.286], [-5.034, -3.773, -6.239], [-5.028, -1.215, -6.249], [-5.032, -6.328, -6.24], [-2.508, -8.8, -6.105], [-5.035, -8.814, -6.11], [-1.262, -3.766, -5.372], [-3.771, -3.776, -5.378], [-3.775, -1.241, -5.365], [-1.258, -1.229, -5.376], [-3.77, -6.318, -5.366], [-6.297, -6.315, -5.368], [-6.286, -8.818, -5.27], [-3.773, -8.812, -5.28], [-1.263, -2.495, -4.471], [-1.265, -5.041, -4.474], [-3.772, -2.512, -4.469], [-3.771, -5.046, -4.473], [-6.298, -7.553, -4.433], [-3.774, -0.008, -4.426], [-3.774, -7.554, -4.43], [-1.262, 0.0, -4.43], [-5.036, -10.071, -3.561], [-5.036, -7.553, -3.561], [-5.036, -5.036, -3.561], [-2.518, -10.071, -3.561], [-2.518, -7.553, -3.561], [-2.518, -5.036, -3.561], [-2.518, -2.518, -3.561], [-5.036, -2.518, -3.561], [-5.036, -8.812, -2.67], [-5.036, -6.294, -2.67], [-5.036, -3.777, -2.67], [-2.518, -8.812, -2.67], [-2.518, -6.294, -2.67], [-2.518, -3.777, -2.67], [-2.518, -1.259, -2.67], [-5.036, -1.259, -2.67], [-1.259, -1.259, -1.78], [-3.777, -8.812, -1.78], [-3.777, -6.294, -1.78], [-3.777, -1.259, -1.78], [-6.294, -8.812, -1.78], [-6.294, -6.294, -1.78], [-1.259, -3.777, -1.78], [-3.777, -3.777, -1.78], [-3.777, -10.071, -0.89], [-3.777, -7.553, -0.89], [-3.777, -5.036, -0.89], [-3.777, 0.0, -0.89], [-6.294, -7.553, -0.89], [-6.294, -5.036, -0.89], [-1.259, -2.518, -0.89], [-3.777, -2.518, -0.89], [-5.036, -2.518, 0.0], [-2.518, -10.071, 0.0], [-2.518, -7.553, 0.0], [-2.518, -2.518, 0.0], [-5.036, -10.071, 0.0], [-5.036, -7.553, 0.0], [-5.036, -5.036, 0.0], [-2.518, -5.036, 0.0], [-5.036, -1.259, 0.89], [-2.518, -8.812, 0.89], [-2.518, -6.294, 0.89], [-2.518, -1.259, 0.89], [-5.036, -8.812, 0.89], [-5.036, -6.294, 0.89], [-5.036, -3.777, 0.89], [-2.518, -3.777, 0.89], [-3.777, -3.777, 1.78], [-3.777, -1.259, 1.78], [-6.294, -8.812, 1.78], [-1.259, -3.777, 1.78], [-1.259, -1.259, 1.78], [-3.777, -8.812, 1.78], [-3.777, -6.294, 1.78], [-6.294, -6.294, 1.78], [-3.777, -2.518, 2.67], [-6.294, -10.071, 2.67], [-6.294, -7.553, 2.67], [-1.259, -2.518, 2.67], [-3.777, -10.071, 2.67], [-3.777, -7.553, 2.67], [-3.777, -5.036, 2.67], [-1.259, -5.036, 2.67], [-2.518, -5.036, 3.561], [-2.518, -2.518, 3.561], [-5.036, -10.071, 3.561], [-5.036, -5.036, 3.561], [-5.036, -2.518, 3.561], [-2.518, -10.071, 3.561], [-2.518, -7.553, 3.561], [-5.036, -7.553, 3.561], [-5.031, -3.776, 4.392], [-2.513, -3.776, 4.39], [-2.515, -1.271, 4.472], [-2.519, -6.282, 4.471], [-5.036, -6.282, 4.472], [-5.032, -1.273, 4.469], [-2.518, -8.811, 4.486], [-5.037, -8.811, 4.48], [-3.773, -3.78, 5.227], [-1.257, -3.789, 5.226], [-1.254, -1.302, 5.349], [-3.777, -8.809, 5.353], [-3.775, -6.264, 5.354], [-6.298, -6.26, 5.39], [-3.778, -1.297, 5.388], [-6.293, -8.816, 5.41], [-3.775, -4.949, 6.2], [-1.257, -2.618, 6.196], [-1.263, -4.943, 6.209], [-3.786, -2.618, 6.203], [-1.25, -0.036, 6.275], [-3.768, -7.522, 6.283], [-6.283, -7.514, 6.335], [-3.762, -0.044, 6.335], [-5.026, -4.607, 7.004], [-2.509, -2.954, 6.998], [-2.539, -4.58, 7.033], [-5.058, -2.984, 7.032], [-4.964, -7.461, 7.158], [-2.444, -0.105, 7.158], [-0.059, -0.105, 7.169], [-2.576, -7.462, 7.172], [-3.801, -5.944, 8.516], [-1.284, -1.616, 8.516], [-3.799, -8.816, 8.589], [-3.76, -0.176, 8.712], [-6.278, -7.389, 8.713], [-3.723, -3.029, 8.784], [-1.208, -4.536, 8.789], [-4.596, -1.623, 9.893], [-2.078, -5.942, 9.896], [-7.111, -8.818, 9.913], [-4.551, -4.497, 9.923], [-2.035, -3.069, 9.925], [-2.042, -0.194, 9.935], [-4.56, -7.374, 9.936], [-0.38, -0.194, 11.083], [-2.898, -7.372, 11.084], [-5.403, -8.818, 11.085], [-2.881, -1.626, 11.092], [-5.398, -5.939, 11.092], [-5.419, -3.056, 11.107], [-2.901, -4.509, 11.108], [-3.739, -0.18, 13.342], [-3.74, -8.814, 13.337], [-6.257, -7.377, 13.342], [-3.739, -3.058, 13.348], [-1.222, -1.617, 13.344], [-3.74, -5.94, 13.344], [-1.221, -4.5, 13.348], [-0.381, -0.183, 15.602], [-5.416, -8.816, 15.602], [-2.899, -7.378, 15.602], [-5.417, -3.06, 15.603], [-2.899, -1.621, 15.604], [-5.417, -5.939, 15.604], [-2.899, -4.5, 15.602], [-4.575, -1.62, 16.793], [-2.057, -0.182, 16.794], [-7.092, -8.814, 16.793], [-4.575, -4.498, 16.793], [-2.057, -3.059, 16.793], [-4.574, -7.376, 16.794], [-2.057, -5.937, 16.793], [-3.733, -0.182, 17.987], [-3.732, -8.814, 17.987], [-6.25, -7.376, 17.987], [-3.733, -3.059, 17.987], [-1.215, -1.621, 17.987], [-3.733, -5.937, 17.987], [-1.215, -4.498, 17.987], [-0.372, -0.182, 20.239], [-5.407, -8.814, 20.239], [-2.89, -7.375, 20.239], [-5.407, -3.059, 20.239], [-2.89, -1.62, 20.239], [-5.407, -5.936, 20.239], [-2.89, -4.498, 20.239], [-3.734, -0.185, 22.495], [-3.734, -8.817, 22.495], [-6.252, -7.379, 22.495], [-3.734, -3.063, 22.495], [-1.216, -1.624, 22.495], [-3.734, -5.94, 22.495], [-1.216, -4.501, 22.495], [-4.576, -1.622, 23.685], [-2.059, -0.184, 23.685], [-7.095, -8.815, 23.685], [-4.576, -4.499, 23.685], [-2.058, -3.061, 23.685], [-4.577, -7.377, 23.685], [-2.059, -5.938, 23.685], [-0.382, -0.183, 24.878], [-5.418, -8.815, 24.879], [-2.9, -7.376, 24.879], [-5.417, -3.06, 24.879], [-2.9, -1.622, 24.88], [-5.418, -5.937, 24.878], [-2.9, -4.498, 24.88], [-3.744, -0.183, 27.132], [-3.744, -8.813, 27.128], [-6.261, -7.371, 27.128], [-3.743, -3.056, 27.138], [-1.225, -1.619, 27.133], [-3.744, -5.93, 27.132], [-1.225, -4.494, 27.133]]}, "structure_relaxed_in_r2scan": {"lattice_angstrom": [[-5.035, 0.0, 0.0], [-2.518, -10.071, 0.0], [1.253, 0.721, 41.441]], "species": ["Ti", "Ti", "Ti", "Ti", "Ti", "Ti", "Ti", "N", "N", "N", "N", "N", "N", "N", "Ti", "Ti", "Ti", "Ti", "Ti", "Ti", "Ti", "C", "C", "C", "C", "C", "C", "C", "C", "C", "C", "C", "C", "C", "C", "C", "C", "C", "C", "C", "C", "C", "C", "C", "C", "C", "C", "C", "C", "C", "C", "C", "C", "C", "C", "C", "C", "C", "C", "C", "C", "C", "C", "C", "C", "C", "C", "C", "C", "C", "C", "C", "C", "C", "C", "C", "C", "C", "C", "C", "C", "C", "C", "C", "C", "C", "C", "C", "C", "C", "C", "C", "C", "C", "C", "C", "C", "C", "C", "C", "C", "C", "C", "C", "C", "C", "C", "C", "C", "C", "C", "C", "C", "C", "C", "C", "C", "C", "C", "C", "C", "C", "C", "C", "C", "C", "C", "C", "C", "C", "C", "C", "C", "C", "C", "C", "C", "C", "C", "C", "C", "C", "C", "C", "C", "C", "C", "C", "C", "C", "C", "C", "C", "C", "C", "C", "C", "C", "C", "C", "C", "C", "C", "C", "C", "Ti", "Ti", "Ti", "Ti", "Ti", "Ti", "Ti", "N", "N", "N", "N", "N", "N", "N", "Ti", "Ti", "Ti", "Ti", "Ti", "Ti", "Ti", "Al", "Al", "Al", "Al", "Al", "Al", "Al", "Ti", "Ti", "Ti", "Ti", "Ti", "Ti", "Ti", "N", "N", "N", "N", "N", "N", "N", "Ti", "Ti", "Ti", "Ti", "Ti", "Ti", "Ti", "Al", "Al", "Al", "Al", "Al", "Al", "Al", "Ti", "Ti", "Ti", "Ti", "Ti", "Ti", "Ti", "N", "N", "N", "N", "N", "N", "N", "Ti", "Ti", "Ti", "Ti", "Ti", "Ti", "Ti", "Al", "Al", "Al", "Al", "Al", "Al", "Al"], "cartesian_positions_angstrom": [[-6.607, -9.534, -12.01], [-4.089, -8.089, -12.01], [-6.597, -6.656, -11.99], [-1.56, -0.897, -11.99], [-1.556, -3.776, -11.974], [-4.088, -5.228, -11.982], [-4.088, -2.323, -11.985], [-5.761, -5.217, -10.801], [-0.726, -2.336, -10.801], [-5.758, -8.086, -10.813], [-3.24, -9.537, -10.812], [-3.296, -3.776, -10.808], [-3.288, -0.896, -10.774], [-3.288, -6.656, -10.772], [-4.931, -9.539, -9.677], [-2.412, -8.082, -9.678], [-2.464, -5.203, -9.636], [-2.464, -2.348, -9.637], [-5.02, -3.776, -9.487], [-5.006, -6.63, -9.436], [-5.007, -0.922, -9.435], [-3.823, -5.144, -8.079], [-3.823, -2.415, -8.08], [-1.212, -2.427, -8.049], [-6.248, -5.128, -8.05], [-6.317, -9.616, -7.923], [-3.799, -8.011, -7.924], [-3.773, -9.658, -7.885], [-6.289, -7.969, -7.886], [-2.519, -2.481, -7.225], [-2.517, -5.075, -7.225], [-5.03, -5.071, -7.172], [-5.029, -2.486, -7.172], [-2.522, -7.653, -7.085], [-5.041, -9.972, -7.083], [-2.522, -9.976, -7.072], [-5.038, -7.65, -7.072], [-2.517, -3.778, -6.308], [-2.523, -1.223, -6.284], [-2.526, -6.332, -6.282], [-5.033, -3.778, -6.258], [-5.034, -1.223, -6.248], [-5.031, -6.333, -6.247], [-2.525, -8.811, -6.106], [-5.043, -8.814, -6.105], [-1.26, -3.776, -5.382], [-3.773, -3.773, -5.382], [-3.776, -1.241, -5.363], [-1.262, -1.243, -5.364], [-3.776, -6.307, -5.358], [-6.297, -6.309, -5.367], [-6.302, -8.807, -5.266], [-3.784, -8.814, -5.266], [-1.263, -2.514, -4.472], [-1.264, -5.039, -4.472], [-3.772, -2.51, -4.472], [-3.772, -5.034, -4.471], [-6.297, -7.544, -4.43], [-3.775, -0.002, -4.43], [-3.774, -7.549, -4.43], [-1.26, -0.006, -4.43], [-5.036, -10.071, -3.561], [-5.036, -7.553, -3.561], [-5.036, -5.036, -3.561], [-2.518, -10.071, -3.561], [-2.518, -7.553, -3.561], [-2.518, -5.036, -3.561], [-2.518, -2.518, -3.561], [-5.036, -2.518, -3.561], [-5.036, -8.812, -2.67], [-5.036, -6.294, -2.67], [-5.036, -3.777, -2.67], [-2.518, -8.812, -2.67], [-2.518, -6.294, -2.67], [-2.518, -3.777, -2.67], [-2.518, -1.259, -2.67], [-5.036, -1.259, -2.67], [-1.259, -1.259, -1.78], [-3.777, -8.812, -1.78], [-3.777, -6.294, -1.78], [-3.777, -1.259, -1.78], [-6.294, -8.812, -1.78], [-6.294, -6.294, -1.78], [-1.259, -3.777, -1.78], [-3.777, -3.777, -1.78], [-3.777, -10.071, -0.89], [-3.777, -7.553, -0.89], [-3.777, -5.036, -0.89], [-3.777, 0.0, -0.89], [-6.294, -7.553, -0.89], [-6.294, -5.036, -0.89], [-1.259, -2.518, -0.89], [-3.777, -2.518, -0.89], [-5.036, -2.518, 0.0], [-2.518, -10.071, 0.0], [-2.518, -7.553, 0.0], [-2.518, -2.518, 0.0], [-5.036, -10.071, 0.0], [-5.036, -7.553, 0.0], [-5.036, -5.036, 0.0], [-2.518, -5.036, 0.0], [-5.036, -1.259, 0.89], [-2.518, -8.812, 0.89], [-2.518, -6.294, 0.89], [-2.518, -1.259, 0.89], [-5.036, -8.812, 0.89], [-5.036, -6.294, 0.89], [-5.036, -3.777, 0.89], [-2.518, -3.777, 0.89], [-3.777, -3.777, 1.78], [-3.777, -1.259, 1.78], [-6.294, -8.812, 1.78], [-1.259, -3.777, 1.78], [-1.259, -1.259, 1.78], [-3.777, -8.812, 1.78], [-3.777, -6.294, 1.78], [-6.294, -6.294, 1.78], [-3.777, -2.518, 2.67], [-6.294, -10.071, 2.67], [-6.294, -7.553, 2.67], [-1.259, -2.518, 2.67], [-3.777, -10.071, 2.67], [-3.777, -7.553, 2.67], [-3.777, -5.036, 2.67], [-1.259, -5.036, 2.67], [-2.518, -5.036, 3.561], [-2.518, -2.518, 3.561], [-5.036, -10.071, 3.561], [-5.036, -5.036, 3.561], [-5.036, -2.518, 3.561], [-2.518, -10.071, 3.561], [-2.518, -7.553, 3.561], [-5.036, -7.553, 3.561], [-5.037, -3.778, 4.39], [-2.519, -3.776, 4.391], [-2.52, -1.272, 4.472], [-2.516, -6.283, 4.47], [-5.035, -6.281, 4.473], [-5.034, -1.269, 4.469], [-2.514, -8.812, 4.48], [-5.036, -8.812, 4.481], [-3.779, -3.772, 5.228], [-1.261, -3.78, 5.228], [-1.256, -1.295, 5.356], [-3.773, -8.81, 5.358], [-3.772, -6.26, 5.358], [-6.298, -6.263, 5.392], [-3.783, -1.291, 5.392], [-6.296, -8.812, 5.407], [-3.774, -4.939, 6.188], [-1.256, -2.613, 6.189], [-1.261, -4.94, 6.2], [-3.779, -2.613, 6.202], [-1.251, -0.031, 6.276], [-3.768, -7.522, 6.279], [-6.289, -7.518, 6.331], [-3.771, -0.034, 6.331], [-5.027, -4.625, 7.002], [-2.509, -2.931, 7.001], [-2.535, -4.584, 7.042], [-5.054, -2.973, 7.041], [-4.985, -7.466, 7.157], [-2.467, -0.086, 7.157], [-0.044, -0.101, 7.184], [-2.56, -7.455, 7.185], [-3.747, -5.957, 8.547], [-1.228, -1.594, 8.546], [-3.759, -8.811, 8.595], [-3.722, -0.167, 8.744], [-6.24, -7.383, 8.746], [-3.671, -3.046, 8.791], [-1.154, -4.503, 8.791], [-4.546, -1.619, 9.882], [-2.028, -5.932, 9.885], [-7.072, -8.811, 9.916], [-4.498, -4.501, 9.925], [-1.98, -3.049, 9.926], [-1.984, -0.18, 9.909], [-4.502, -7.371, 9.911], [-0.312, -0.191, 11.091], [-2.83, -7.359, 11.094], [-5.334, -8.811, 11.083], [-2.821, -1.619, 11.1], [-5.336, -5.932, 11.1], [-5.348, -3.053, 11.121], [-2.83, -4.499, 11.122], [-3.679, -0.176, 13.353], [-3.68, -8.809, 13.349], [-6.195, -7.37, 13.353], [-3.676, -3.049, 13.365], [-1.165, -1.616, 13.358], [-3.683, -5.93, 13.358], [-1.159, -4.496, 13.365], [-0.31, -0.176, 15.618], [-5.345, -8.809, 15.617], [-2.828, -7.371, 15.617], [-5.348, -3.054, 15.623], [-2.83, -1.613, 15.62], [-5.347, -5.933, 15.621], [-2.831, -4.493, 15.622], [-4.506, -1.613, 16.815], [-1.987, -0.174, 16.813], [-7.023, -8.808, 16.813], [-4.507, -4.492, 16.816], [-1.989, -3.052, 16.816], [-4.505, -7.37, 16.813], [-1.989, -5.931, 16.815], [-3.665, -0.173, 18.009], [-3.665, -8.806, 18.009], [-6.182, -7.368, 18.009], [-3.665, -3.05, 18.01], [-1.148, -1.612, 18.01], [-3.665, -5.93, 18.01], [-1.148, -4.49, 18.01], [-0.299, -0.176, 20.276], [-5.335, -8.809, 20.275], [-2.818, -7.369, 20.276], [-5.335, -3.052, 20.276], [-2.817, -1.615, 20.276], [-5.336, -5.931, 20.276], [-2.818, -4.492, 20.276], [-3.666, -0.174, 22.542], [-3.667, -8.806, 22.541], [-6.184, -7.366, 22.541], [-3.666, -3.051, 22.543], [-1.148, -1.613, 22.542], [-3.667, -5.927, 22.541], [-1.148, -4.489, 22.542], [-4.507, -1.614, 23.738], [-1.991, -0.176, 23.737], [-7.027, -8.807, 23.735], [-4.507, -4.49, 23.738], [-1.99, -3.052, 23.738], [-4.509, -7.368, 23.736], [-1.991, -5.928, 23.736], [-0.315, -0.178, 24.931], [-5.352, -8.808, 24.929], [-2.834, -7.369, 24.928], [-5.348, -3.054, 24.934], [-2.831, -1.616, 24.934], [-5.35, -5.929, 24.931], [-2.831, -4.492, 24.934], [-3.687, -0.174, 27.194], [-3.681, -8.811, 27.187], [-6.199, -7.365, 27.186], [-3.684, -3.053, 27.202], [-1.164, -1.614, 27.199], [-3.687, -5.933, 27.194], [-1.165, -4.492, 27.199]]}}], "notes_on_the_results": {"notes": ["the search could add or remove atoms at the chemical potentials given, as if from a reservoir, and the interface energy includes what that gained; had the two crystals been their only source, with pure elements left over, the same cells would give 3.23 J/m², or less if those elements reacted in turn"]}, "run_times": ["structure search with the learned potential PET-MAD, 3 runs (175 to 249 atoms): 1,021 to 1,149 s each on 16 vCPUs (AMD EPYC, Intel Xeon).", "r²SCAN relaxation in our DFT code, 2 runs (175 to 249 atoms): 362 to 887 s each on 16 vCPUs (AMD EPYC).", "r²SCAN single point in our DFT code (175 atoms): 529 s on 16 vCPUs (Intel Xeon).", "r²SCAN single point in our DFT code (249 atoms): 273 s on 16 vCPUs (AMD EPYC)."]}